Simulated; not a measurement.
{"formula": "Gd2Rh2Pb", "space_group": "Cmmm", "property": "band gap", "method": {"name": "HSE06, without phonons or spin–orbit coupling", "program": "dft", "known_error": "In our tests HSE06 closed several narrow gaps, of up to 0.3 eV, and an optical one of 0.75 eV. A zero can also be false where the real crystal has a lower symmetry."}, "notes": ["The remaining notes are on the crystal's structure and ground state.", "r²SCAN can choose the wrong magnetic order in a metal."], "caution": "The crystal's structure or ground state is in some doubt; see the notes after the results.", "values": {"band_gap_eV": 0.0}, "structure": {"cell": {"a": 4.039, "b": 14.902, "c": 3.779}, "sites": [["Gd", "4i", 0, 0.1435, 0], ["Rh", "4j", 0, 0.314, 0.5], ["Pb", "2c", 0.5, 0, 0.5]], "relaxed_in": "r²SCAN", "starting_structure": "a calculated one from the Alexandria database"}, "ground_state": {"method": "r²SCAN", "program": "dft", "energy_above_hull_meV_per_atom": 5, "band_gap_eV": 0.0, "band_gap_with_spin_orbit_eV": 0.0, "magnetic_order": "antiferromagnetic", "kind_of_order_is_decided_in_this_method": false}, "notes_on_the_results": {"notes": ["The remaining notes are on the crystal's structure and ground state.", "The magnetic order is undecided, since the lowest states are too close to rank with confidence."]}, "run_times": {"this_property": ["HSE06 single point with band energies, 2 runs (10 atoms, 72 k-points, bands at 13 k-points, spin-polarised): 1.7 to 1.9 min each on 16 vCPUs (Intel Xeon).", "PBEsol+U single point, 2 runs (10 atoms, 12 k-points, spin-polarised): 5 to 9 s each on 4 vCPUs (Intel Xeon).", "PBEsol+U search for the lowest filling of the orbitals (10 atoms, 12 k-points, spin-polarised, light settings): 21 s on 4 vCPUs (Intel Xeon).", "Together these used 59 vCPU-minutes."]}}